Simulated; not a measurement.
{"formula": "Ca3PtAl3Si2", "space_group": "P-62m", "property": "plasma frequency and Fermi velocity", "method": {"name": "r²SCAN", "program": "The DFT code and BoltzTraP2 26.3.1", "known_error": "In our tests on 28 metals, its plasma frequencies missed the measured ones by 13% in the median and were mostly too high, most of all in the magnets Fe and FeSn, at 1.7 and 2.6 times the measured."}, "notes": ["BoltzTraP2 interpolated the bands from 112 irreducible k-points. The sums over the Fermi surface are at 300 K, without spin–orbit coupling. The plasma frequency is Drude's, unscreened. All electrons are taken to have one mean free path λ, which isn't calculated. Correlations that make electrons heavier are left out."], "structure": {"cell": {"a": 6.898, "c": 4.347}, "sites": [["Ca", "3f", 0.4261, 0, 0], ["Pt", "1a", 0, 0, 0], ["Al", "3g", 0.7665, 0, 0.5], ["Si", "2d", "1/3", "2/3", 0.5]], "relaxed_in": "r²SCAN", "starting_structure": "a calculated one from the Open Quantum Materials Database"}, "values": {"plasma_frequency_eV": 3.34, "rms_fermi_velocity_1e5_m_per_s": 4.94, "resistivity_times_mean_free_path_1e-16_ohm_m2": 24.8, "lowest_plasma_frequency_eV": 2.84, "highest_plasma_frequency_eV": 3.56, "resistivity_times_mean_free_path_along_best_axis_1e-16_ohm_m2": 22.7, "resistivity_times_mean_free_path_along_worst_axis_1e-16_ohm_m2": 30.5}, "ground_state": {"method": "r²SCAN", "program": "dft", "energy_above_hull_meV_per_atom": 18, "magnetic_order": "none"}, "notes_on_the_results": {"notes": ["The plasma frequency is 3.56 eV in the ab plane and 2.84 along c, with a root mean square of 3.34. On their own k-mesh, these sums have 0.35 states per eV and atom at the Fermi level.", "The resistivity times λ is 22.7 × 10⁻¹⁶ Ω m² in the ab plane and 30.5 along c, with a harmonic mean of 24.8."]}, "run_times": {"this_property": ["r²SCAN single point with band energies, 2 runs (9 atoms, 324 k-points): 16 s (bands at 48 k-points) and 19 s (bands at 112 k-points) on 4 vCPUs (AMD EPYC).", "r²SCAN single point with band energies (9 atoms, 324 k-points, bands at 320 k-points): 11 s on 16 vCPUs (AMD EPYC).", "BoltzTraP2, band interpolation and Boltzmann transport, 2 runs (9 atoms, 3 bands): 5 s (112 irreducible k-points) and 7 s (48 irreducible k-points) on 4 vCPUs (AMD EPYC).", "Together these used 6.1 vCPU-minutes."]}}